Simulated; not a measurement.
{"formula": "TiMnIr2", "space_group": "Fm-3m", "property": "orbital make-up of the electronic states", "method": {"name": "r²SCAN, with Löwdin's projections of the states", "program": "our DFT code", "known_error": "In our tests on 61 crystals, our DFT code and VASP agreed within 0.05 eV on a centre and 1 point on a share nine times in ten, but another choice of orbitals often changes a share by 10 to 60% of itself, and typically moves a centre by 0.1 eV, or by 0.3 for an early metal's d and 0.7 for a metal's p."}, "notes": ["Our DFT code projects the states on free atoms' orbitals, made orthogonal by Löwdin's method, and our own script averages over energy, so counts and shares are approximate.", "A shell's centre is the mean energy of the middle 80% of its filled states, over all its element's atoms, and its marks are the means around their 10% and 90% points. Its count includes its share of the bonds, so a formally empty shell has one too.", "Energies are from the Fermi level, and states are counted down to −12 eV, or −17 for Ti 3d. A shell may have gaps between its marks, so its centre is a mean and needn't be a level. Weight in a distant band can pull a mark far out, and the centre too.", "Densities of states are of both spins, and are converged to about 5%, except beside narrow peaks and in dips. Those at the Fermi level are averaged over about 0.1 eV, so beside a steep edge they take in its tail.", "The rest of the states lies in shells that aren't named, such as most elements' outer s, or in no orbital, as between the atoms. Most metals' empty p shells aren't projected on, so their neighbours' counts and shares take in part of that weight.", "These states are calculated without spin–orbit coupling, which would split Ir 5d.", "The remaining notes are on the crystal's structure and ground state.", "r²SCAN can give a metal moments that are too large, or that the real one lacks, and can choose the wrong order."], "caution": "The crystal's structure or ground state is in some doubt; see the notes after the results.", "structure": {"cell": {"a": 6.142}, "sites": [["Ti", "4a", 0, 0, 0], ["Mn", "4b", 0.5, 0.5, 0.5], ["Ir", "8c", 0.25, 0.25, 0.25]], "relaxed_in": "r²SCAN", "starting_structure": "a calculated one from the Alexandria database"}, "values": {"filled_shells": {"Ti 3d": {"electrons_per_atom": 2.8, "centre_eV": -3.24, "lower_mark_eV": -5.7, "upper_mark_eV": -1.0}, "Mn 3d": {"electrons_per_atom": 5.5, "centre_eV": -3.14, "lower_mark_eV": -5.3, "upper_mark_eV": -1.3}, "Ir 5d": {"electrons_per_atom": 8.1, "centre_eV": -3.61, "lower_mark_eV": -5.6, "upper_mark_eV": -1.5}}, "states_at_the_fermi_level_per_eV_per_atom": 0.12, "mean_states_per_eV_per_atom_in_ranges_from_the_fermi_level": {"−1.5 to 0 eV": 0.56, "−0.3 to 0 eV": 0.085, "0 to 0.3 eV": 0.23, "0 to 1.5 eV": 0.98}, "shares_at_the_fermi_level_percent": {"Ti 3d": 43, "Ir 5d": 28, "Mn 3d": 15, "the rest": 15}, "states_at_the_fermi_level_per_eV_per_atom_of_its_element": {"Ti 3d": 0.2, "Mn 3d": 0.069, "Ir 5d": 0.066}}, "ground_state": {"method": "r²SCAN", "program": "our DFT code", "energy_above_hull_meV_per_atom": 0, "magnetic_order": "ferromagnetic"}, "notes_on_the_results": {"notes": ["Within 1.5 eV of the Fermi level the density of states, per eV and atom and averaged over about 0.1 eV, is highest (1.52) at +1.35 eV. Within 1.5 eV of the Fermi level it is lowest (0.082) at −0.20 eV.", "The remaining notes are on the crystal's structure and ground state.", "Learned potentials relaxed some other structures of this formula and put them higher, and DFT didn't calculate them, so one may still be lower."]}, "run_times": {"this_property": ["Our DFT code, r²SCAN single point with density of states (4 atoms, 10×10×10 k-mesh, 19×19×19 k-mesh for the density of states, spin-polarised): 48 s on 4 vCPUs (Intel Xeon)."]}}